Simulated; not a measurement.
{"formula": "Ba3ThZr2O9", "space_group": "P-3m1", "property": "refractive index and optical absorption", "method": {"name": "r²SCAN by independent particles, moved to HSE06's gap, without excitons, local fields, phonons or spin–orbit coupling", "program": "dft", "known_error": "In our tests on 54 crystals with direct gaps over 1.2 eV, it missed the refractive index measured below the gap by 3% on average, while Abbe numbers were about a quarter too high, and absorption near the edge was often only half the measured."}, "notes": ["The remaining notes are on the crystal's structure and ground state.", "The gap in r²SCAN is typically 20 to 30% too narrow, by our tests.", "With spin–orbit coupling a gap in r²SCAN is usually too narrow, so it needn't be nearer the real one than the gap without."], "caution": "Some of these results are doubtful; see the notes after them.", "structure": {"cell": {"a": 6.094, "c": 7.552}, "sites": [["Ba", "1a", 0, 0, 0], ["Ba", "2d", "1/3", "2/3", 0.3153], ["Th", "1b", 0, 0, 0.5], ["Zr", "2d", "1/3", "2/3", 0.8403], ["O", "3e", 0.5, 0, 0], ["O", "6i", 0.1727, 0.8273, 0.6814]], "relaxed_in": "r²SCAN", "starting_structure": "a calculated one from the Alexandria database"}, "values": {"refractive_index_at_long_wavelengths": 2.0, "electronic_permittivity": 3.99, "refractive_index_at_589_nm": 2.04, "refractive_index_at_589_nm_by_polarisation": {"across c": 2.03, "along c": 2.04}, "birefringence_at_long_wavelengths": 0.003, "birefringence_at_589_nm": 0.003, "abbe_number": 38, "onset_of_direct_absorption_at_1_per_μm_eV": 5.44, "onset_above_band_gap_eV": 0.43, "onset_of_direct_absorption_at_10_per_μm_eV": 6.18, "direct_absorption_at_589_nm_per_μm": 0, "efficiency_of_an_ideal_solar_cell_0.5_μm_thick_by_direct_absorption_percent": 0.0}, "ground_state": {"method": "r²SCAN", "program": "dft", "energy_above_hull_meV_per_atom": 48, "magnetic_order": "none"}, "notes_on_the_results": {"notes": ["Every transition is moved up by 0.97 eV, which makes the least direct gap 5.15 eV, as in HSE06. The band gap in HSE06 is 5.00 eV, and without phonons nothing is absorbed between the two.", "The transition across r²SCAN's least direct gap, at Γ, is weak: its Kane energy 2|p|²/m is 0.05 eV, as a mean over polarisations (0.06 across c and 0.03 along c). Several states lie at each end, and the Kane energy is summed over those at one end. The first transition at that point whose mean Kane energy is 1 eV or more lies 0.98 eV higher.", "Some polarisation reaches 1 per μm at 5.39 eV, and at 5.55 eV all of them do, a spread of 0.16 eV. By axis, it is first reached at 5.39 eV across c and 5.55 eV along c.", "Up to 12 eV, the mean ε₂, smoothed by 0.1 eV, has peaks of 6.4 at 7.4 eV, 5.4 at 8.7 eV and 5.1 at 10.6 eV.", "Spin–orbit coupling, which is left out, narrows the least direct gap by 0.21 eV, and may move the onsets by as much.", "The onsets share the error of HSE06's gap. In our tests on crystals other than halides to which it gave 4 to 6 eV, HSE06 missed 14 measured band gaps by 0.4 eV on average, nearly always too narrow, and 28 edges of absorption by as much, either way."]}, "run_times": {"this_property": ["HSE06 single point with band energies (15 atoms, 18 k-points, bands at 2 k-points): 19 s on 16 vCPUs (Intel Xeon).", "r²SCAN single point with independent-particle optics (15 atoms, 100 k-points, 147 bands, k·p interpolation between the k-points): 46 s on 4 vCPUs (AMD EPYC).", "r²SCAN single point with independent-particle optics (15 atoms, 100 k-points, 1 k-point for the optics, 65 empty bands): 14 s on 4 vCPUs (AMD EPYC).", "Together these used 9.1 vCPU-minutes."]}}